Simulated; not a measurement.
{"formula": "MgNb4O10", "space_group": "P1", "property": "phonon spectrum", "method": {"name": "harmonic phonons by finite displacements in r²SCAN", "program": "The DFT code for the forces and phonopy 4.13 for the dynamical matrices, with our own scripts for the force constants, their interpolation and the sums", "known_error": "In our tests of r²SCAN on insulators without moments, the highest optical frequency at Γ, without any longitudinal shift, was typically 1.3% from the measured one (91 crystals) and the entropy at 298 K 1.2% (62), with nine in ten within about 6 and 4%, but one soft polar mode was 30% too low. Those tests had phonopy's usual interpolation, and not this one, which hasn't been tested against measurement. It's least sure for the softest sound waves, which it can make too stiff or too soft, and so for the displacements, above all in layers, chains or molecules."}, "notes": ["The force constants are from frozen waves at 8 distinct wavevectors, on a superlattice that is at least 10 Å across.", "The LO–TO splitting is from Born charges and ε∞ found by perturbation theory with r²SCAN.", "The optical frequencies at Γ are without the shift of the longitudinal modes.", "The sums over the modes are given whether or not the crystal survives to each temperature, and leave out anharmonicity and thermal expansion.", "An instability between the calculated wavevectors could be missed, as could a weak one to a uniform strain.", "The Debye temperature is that of a Debye spectrum with the same mean frequency, and can lie far from the usual one, which rests on the sound waves.", "Wavevectors q are in the reciprocal axes of the conventional cell."], "caution": "The crystal's structure or ground state is in some doubt; see the notes after the results.", "structure": {"cell": {"a": 5.039, "b": 5.611, "c": 6.912, "alpha": 76.69, "beta": 69.39, "gamma": 89.98}, "sites": [["Mg", "1a", 0, 0, 0], ["Nb", "1a", 0.1622, 0.4451, 0.622], ["Nb", "1a", 0.3569, 0.8457, 0.2815], ["Nb", "1a", 0.6344, 0.9206, 0.6842], ["Nb", "1a", 0.8945, 0.3805, 0.2152], ["O", "1a", 0.0092, 0.7988, 0.5482], ["O", "1a", 0.1009, 0.6856, 0.152], ["O", "1a", 0.1836, 0.1492, 0.1722], ["O", "1a", 0.3173, 0.1258, 0.7225], ["O", "1a", 0.4191, 0.6434, 0.7139], ["O", "1a", 0.5061, 0.4953, 0.3418], ["O", "1a", 0.6364, 0.0183, 0.3372], ["O", "1a", 0.6566, 0.893, 0.9549], ["O", "1a", 0.8968, 0.2857, 0.5336], ["O", "1a", 0.8963, 0.3755, 0.9439]], "relaxed_in": "r²SCAN", "starting_structure": "a calculated one from the Materials Project"}, "values": {"has_imaginary_modes": false, "highest_frequency_cm-1": 874, "optical_frequencies_at_gamma_cm-1": [134, 145, 153, 182, 191, 199, 215, 222, 235, 247, 254, 263, 271, 273, 293, 295, 312, 321, 347, 352, 359, 363, 385, 393, 415, 429, 439, 442, 453, 462, 467, 499, 520, 552, 586, 597, 618, 640, 661, 715, 800, 839], "highest_longitudinal_frequency_at_gamma_cm-1": 872, "frequencies_at_zone_boundary_cm-1": {"q = (0, 0, 1/2)": [75, 79, 107, 125, 156, 157, 173, 176, 196, 203, 225, 228, 249, 255, 266, 273, 274, 284, 288, 310, 328, 358, 364, 372, 375, 392, 402, 424, 429, 434, 443, 446, 462, 480, 505, 517, 563, 584, 605, 633, 668, 681, 759, 805, 838], "q = (1/2, 1/2, 0)": [86, 106, 113, 132, 145, 160, 176, 194, 200, 223, 224, 241, 252, 264, 272, 284, 287, 300, 307, 317, 323, 338, 351, 364, 370, 378, 391, 406, 427, 434, 442, 451, 466, 484, 500, 522, 549, 582, 588, 645, 686, 731, 747, 791, 839], "q = (1/2, 1/2, 1/2)": [90, 96, 116, 142, 158, 162, 173, 177, 199, 209, 218, 241, 256, 265, 273, 291, 295, 300, 312, 320, 332, 340, 356, 366, 367, 372, 396, 410, 417, 426, 446, 461, 482, 487, 500, 528, 553, 590, 596, 614, 660, 729, 767, 791, 855], "q = (0, 1/2, 1/2)": [90, 124, 141, 152, 162, 166, 178, 188, 204, 213, 227, 236, 244, 248, 263, 277, 285, 293, 310, 329, 340, 348, 354, 360, 383, 389, 396, 411, 417, 426, 442, 455, 464, 488, 517, 523, 582, 601, 616, 633, 664, 725, 774, 801, 836], "q = (1/2, 0, 0)": [95, 113, 129, 137, 153, 162, 164, 188, 203, 217, 229, 251, 260, 261, 269, 274, 285, 295, 305, 316, 327, 344, 351, 360, 374, 385, 395, 398, 415, 424, 436, 458, 466, 502, 510, 546, 588, 597, 598, 635, 674, 715, 728, 806, 841], "q = (0, 1/2, 0)": [97, 110, 113, 124, 156, 168, 193, 199, 203, 217, 229, 237, 254, 259, 275, 280, 286, 290, 304, 327, 333, 345, 349, 355, 376, 384, 402, 403, 417, 432, 452, 459, 467, 485, 513, 523, 586, 593, 618, 634, 651, 731, 760, 796, 834], "q = (1/2, 0, 1/2)": [102, 118, 124, 136, 147, 162, 172, 180, 194, 221, 223, 238, 254, 268, 277, 278, 285, 308, 313, 316, 329, 334, 339, 356, 368, 380, 395, 400, 424, 427, 452, 463, 468, 500, 504, 558, 586, 591, 596, 632, 652, 713, 752, 813, 853]}, "dispersion_cm-1": {"(ζ, 0, 0)": {"ζ = 0": [0, 0, 0, 135, 145, 153, 182, 192, 200, 215, 223, 240, 247, 260, 270, 272, 291, 293, 308, 312, 328, 348, 356, 363, 368, 390, 399, 415, 429, 440, 444, 453, 464, 476, 517, 532, 570, 597, 603, 632, 660, 703, 742, 812, 846], "ζ = 1/4*": [62, 71, 111, 138, 146, 162, 172, 188, 202, 214, 228, 236, 248, 260, 271, 283, 288, 296, 304, 313, 336, 344, 350, 360, 373, 386, 400, 414, 417, 428, 440, 454, 468, 490, 511, 543, 579, 598, 603, 632, 661, 709, 736, 809, 846], "ζ = 1/2": [95, 113, 129, 137, 153, 162, 164, 188, 203, 217, 229, 251, 260, 261, 269, 274, 285, 295, 305, 316, 327, 344, 351, 360, 374, 385, 395, 398, 415, 424, 436, 458, 466, 502, 510, 546, 588, 597, 598, 635, 674, 715, 728, 806, 841]}, "(0, ζ, 0)": {"ζ = 0": [0, 0, 0, 134, 146, 154, 182, 191, 200, 215, 224, 239, 248, 259, 264, 271, 283, 295, 304, 317, 339, 351, 356, 359, 365, 389, 393, 420, 433, 441, 443, 457, 467, 474, 499, 525, 569, 596, 605, 637, 661, 711, 752, 803, 842], "ζ = 1/4*": [56, 63, 100, 136, 158, 162, 186, 188, 194, 207, 225, 246, 256, 261, 265, 278, 288, 298, 304, 322, 339, 344, 352, 358, 368, 385, 396, 414, 427, 436, 448, 458, 467, 483, 504, 524, 576, 596, 611, 635, 657, 718, 756, 799, 840], "ζ = 1/2": [97, 110, 113, 124, 156, 168, 193, 199, 203, 217, 229, 237, 254, 259, 275, 280, 286, 290, 304, 327, 333, 345, 349, 355, 376, 384, 402, 403, 417, 432, 452, 459, 467, 485, 513, 523, 586, 593, 618, 634, 651, 731, 760, 796, 834]}, "(0, 0, ζ)": {"ζ = 0": [0, 0, 0, 134, 148, 155, 188, 192, 199, 215, 223, 240, 248, 255, 265, 273, 279, 294, 295, 313, 328, 349, 358, 359, 380, 387, 396, 419, 430, 439, 442, 453, 464, 470, 505, 524, 554, 586, 601, 634, 660, 678, 764, 800, 839], "ζ = 1/4*": [48, 50, 83, 132, 139, 162, 174, 186, 203, 212, 220, 234, 253, 256, 263, 271, 282, 284, 296, 311, 331, 351, 358, 365, 379, 389, 402, 419, 426, 438, 443, 450, 463, 476, 506, 520, 559, 585, 602, 633, 663, 679, 761, 802, 840], "ζ = 1/2": [75, 79, 107, 125, 156, 157, 173, 176, 196, 203, 225, 228, 249, 255, 266, 273, 274, 284, 288, 310, 328, 358, 364, 372, 375, 392, 402, 424, 429, 434, 443, 446, 462, 480, 505, 517, 563, 584, 605, 633, 668, 681, 759, 805, 838]}}, "density_of_states": {"bin_width_cm-1": 50, "percent_of_modes": [0, 3, 7, 9, 9, 12, 10, 11, 9, 7, 4, 5, 4, 3, 2, 3, 3, 1]}, "mean_frequency_cm-1": 381, "mean_frequency_by_element_cm-1": {"Mg": 341, "Nb": 247, "O": 438}, "debye_temperature_of_the_mean_frequency_K": 731, "widest_gap_cm-1": 0, "zero_point_energy_meV_per_atom": 70.8, "vibrational_free_energy_meV_per_atom": {"50 K": 71, "100 K": 70, "200 K": 63, "298 K": 49, "600 K": -30, "1000 K": -188}, "vibrational_entropy_J_per_K_mol_atoms": {"50 K": 0.7, "100 K": 3.3, "200 K": 10.4, "298 K": 17.0, "600 K": 31.8, "1000 K": 43.9}, "isochoric_heat_capacity_J_per_K_mol_atoms": {"50 K": 1.8, "100 K": 6.4, "200 K": 14.4, "298 K": 18.6, "600 K": 23.0, "1000 K": 24.2}, "isochoric_specific_heat_at_298_K_J_per_g_K": 0.503, "mean_on_site_force_constant_N_per_m": {"Mg": 190, "Nb": 450, "O": 214}, "rms_displacement_along_one_axis_at_298_K_Å": {"Mg": 0.076, "Nb": 0.058, "O": 0.077}, "rms_displacement_along_one_axis_at_0_K_Å": {"Mg": 0.05, "Nb": 0.032, "O": 0.055}, "rms_displacement_by_axis_at_298_K_Å": {"Mg": {"a": 0.073, "b": 0.074, "c": 0.078}, "Nb": {"a": 0.058, "b": 0.057, "c": 0.06}, "O": {"a": 0.076, "b": 0.077, "c": 0.078}}}, "ground_state": {"method": "r²SCAN", "program": "dft", "energy_above_hull_meV_per_atom": 73, "magnetic_order": "none"}, "notes_on_the_results": {"notes": ["For the interpolation, each force constant, apart from the dipoles' part, which is summed by Ewald's method, is shared among its pair's periodic images, with weights that fall as the seventh power of their distance, and the shares are then adjusted to meet Born and Huang's conditions of rotational invariance and zero stress. That leaves the modes at the superlattice's own wavevectors as they were calculated.", "The zone's boundary is listed only where a wave doubles the cell. The softest mode there has 74% of its kinetic energy on Nb and 23% on O.", "The spectrum has no gap wider than 6 cm⁻¹.", "The dispersion's lines are in the reciprocal axes of the conventional cell, and run from Γ up to the wave that doubles the primitive cell. A point with * is interpolated, which is least sure for the lowest branches, and can make a real mode imaginary, or an imaginary one real. At ζ = 0 the longitudinal modes have their shift for that direction.", "The remaining notes are on the crystal's structure and ground state.", "Learned potentials relaxed some other structures of this formula and put them higher, and DFT didn't calculate them, so one may still be lower.", "At its size, the gap in r²SCAN is typically 20 to 40% too narrow, by our tests, and can be under half the real one."]}, "run_times": {"this_property": ["r²SCAN single point, 424 runs: from 11 s (15 atoms, 384 k-points) to 2.0 min (30 atoms, 192 k-points) on 16 vCPUs, summing to 5.8 h.", "r²SCAN DFPT permittivity and Born charges with their ground state (15 atoms, 240 k-points, further k-points of its own for the field's response): 2.7 min on 16 vCPUs (Intel Xeon).", "phonopy, phonon spectrum and thermal properties from given force constants (15 atoms): 27 s on 4 vCPUs (Intel Xeon).", "phonopy, phonon spectrum and thermal properties from given force constants (15 atoms): 92 s on 1 vCPU (Intel Xeon).", "phonopy, phonon density of states from given force constants (15 atoms): 36 s on 1 vCPU (Intel Xeon).", "phonopy, phonon dispersion from given force constants (15 atoms): 1 s on 1 vCPU (Intel Xeon).", "Together these used 94 vCPU-hours."]}}